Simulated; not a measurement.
{"film": "amorphous In–Ga–Zn oxide (In:Ga:Zn = 1:4:1)", "defect": "one H in an oxygen vacancy", "method": "Plane-wave PAW DFT in VASP 6.6.1, with the potentials In_d, Ga_d_GW, Zn, O and H, at 450 eV, in a periodic amorphous cell of about 72 metal atoms, made self-consistent at the one k-point (¼, ¼, ¼). Each run begins with a rough one in PBEsol, which in a charged cell gives a BRMIX warning, as it starts from neutral atoms. Every run is a single point at a structure that r²SCAN relaxed in our DFT code, in a cell that a learned potential had quenched. A defect's structure is a minimum from a search about one site. It needn't be the lowest there, nor its charge the stable one. The cell has one defect for about 100 O, and a uniform background cancels any charge. Its O are matched to the perfect film's by the least movement, which also names any vacant site, and a distance from the defect is from the nearest of that site and its H. r²SCAN and LAK are meta-GGAs, and HSE06 is a screened hybrid. A shift is a core electron's binding energy, as XPS sees it, less its element's mean in the perfect cell. An initial-state shift has no hole, and is that of the depth of r²SCAN's 1s level, for the metals too. A shift with the hole comes from the cost in total energy of taking an electron from one atom's O 1s, In 3d, Ga 2p or Zn 2p shell and out of the cell, while the valence electrons relax, without spin, and the atoms and the other core electrons are held. That cost less the 1s level's depth is set against its mean over eight O, or two atoms of that metal, drawn at random from the perfect cell, and the difference is added to the initial-state shift. A defect's cell is aligned with the perfect one on the levels of the half of the atoms that lie furthest from the defect. The atoms described are any hydroxyl's O, the nearest metal to any H on metal and, where electrons are trapped, the nearby metal or pair of metals whose spheres gain most s electrons in r²SCAN. Beside an H, those must also match the metals that hold the electrons in our DFT code. If that leaves no O or no metal, the most changed one is added, which is that within 4 Å whose 1s level the defect moves most, up or down. In, Ga and Zn count as bonded to O within 2.65, 2.35 and 2.5 Å, and to H within 2.45, 2.2 and 2.25, and H to O within 1.3.", "film's_making": "The film is modelled by 8 cubic, periodic and stoichiometric cells of 174 atoms, with no surface and no hydrogen of their own. A learned potential cooled each from a melt, at 10 K/ps from 1,900 to 700 K, at no pressure. r²SCAN relaxed the cells to zero pressure, though a cube keeps a shear stress of about 1 GPa, and aged them: it put a vacancy (neutral, and +2) or a proton at each O, or a hydride beside each metal atom, relaxed, undid that and relaxed again, and kept any form that was over 0.04 eV lower with no O–O or metal–metal bond. A wider search can still find lower ones. A sputtered or ALD film isn't made so, and its structure may differ.", "known_errors": "An initial-state shift can have the wrong sign beside a defect: in our first 450 or so defects, r²SCAN's hole added 0.4 to 1.0 eV at a hydroxyl, and took 0.3 to 1.0 eV from a metal with trapped electrons, 0.2 ± 0.1 from a hydride's metal and 0.1 ± 0.2 from an O beside a vacancy. Beside a charged defect that was alone, with no free carriers, the shifts would be roughly 0.2 eV higher for each positive charge and lower for each negative one, which can be 100% of them, and that isn't added. The few drawn atoms leave the zero of the shifts with a hole unsure by about 0.04 eV, or 8% of a shift of 0.5 eV. In five defects' cells, a cutoff of 600 eV or four k-points moved r²SCAN's shifts by at most 0.01 eV, or 2% of their mean size. Between gases, such shifts were within about 5% of those of PySCF with all electrons, though each metal had only two or three gases. No larger cell was tried, and no second code has repeated a film.", "lab_check": "Against hydroxyls' measured O 1s shifts in eight crystalline hydroxides and oxyhydroxides, r²SCAN's were 14% (0.16 eV) off on average, mostly too small, which passes our bar of 25%. LAK's and HSE06's were 12% off. In amorphous InGaZnO₄, ZnGa₂O₄ and ZnAl₂O₄, seven separations of O 1s from a metal's line, less the same in that metal's own oxide, were 92% (0.23 eV) off in r²SCAN, which misses that bar, though the sources themselves scatter by 0.1 to 0.3 eV. The shifts of metal–metal bonds in GaSe and InSe had the right sign and were 33% too small, but are too few for a test. No shift at a vacancy or a hydride was checked.", "series": "XPS shifts: single H atoms in oxygen vacancies in amorphous In–Ga–Zn oxide (In:Ga:Zn = 1:4:1)", "cell": {"name": "cell 5, site 85", "atoms_with_no_defect": "In12 Ga48 Zn12 O102", "side_Å": 12.86, "film's_density_g/cm³": 5.53}, "charge": "+1", "hydrogen_is": "H on metal", "metals_about_the_vacant_site_in_the_perfect_film": "InGa2", "atoms_within_4_Å_of_the_defect_or_described_below,_by_their_numbers_in_this_cell,_xyz_in_Å": "the vacant site: -0.40 0.21 0.35; H 173: 0.00 0.00 0.00; Ga 18: 1.54 -0.41 0.05; In 2: -2.36 -1.38 0.39; Ga 16: -0.71 2.41 1.64; O 113: 0.85 2.57 0.73; O 99: 1.52 -2.19 0.76; O 83: 1.68 -1.44 -1.71; O 156: -2.61 -0.20 2.05; O 148: -2.78 0.13 -1.20; O 133: -0.60 1.25 3.03; O 78: 2.26 0.10 1.87; O 93: -2.40 2.42 0.79; O 82: 2.79 1.03 -0.56; Ga 39: -2.75 1.96 -0.93; O 88: -1.15 -2.81 1.29; O 117: 1.09 1.23 -2.90; O 118: 0.16 -1.15 3.36; Ga 45: 0.41 -2.54 2.20; Ga 25: 1.13 0.63 3.34; Ga 49: -1.56 -0.43 3.52; In 4: 0.53 -0.81 -3.34; Ga 56: 1.37 -3.18 -0.79; Ga 34: 2.27 2.17 -1.91; O 87: -1.65 2.59 -2.24; O 168: -1.38 -1.62 -3.10; Zn 64: -3.66 1.35 2.09", "atoms": [{"line": "O 1s of atom 148", "is": "the most changed O within 4 Å", "neighbours_(and_how_many_O_each_metal_has)": "Ga at 1.85 Å (4 O), Ga at 1.86 Å (4 O), In at 2.23 Å (5 O)", "from_the_defect_Å": 2.84, "in_the_perfect_film": "Ga at 1.83 Å (4 O), Ga at 1.84 Å (4 O), In at 2.27 Å (6 O)", "moved_from_there_Å": 0.16, "initial-state_shift_in_r²SCAN_eV": 0.65, "of_which_the_change_from_the_perfect_film_eV": 0.34, "shift_with_the_hole_eV": {"r²SCAN": 0.67, "LAK": 0.7, "HSE06": 0.71}}, {"line": "Ga 2p of atom 18", "is": "the nearest metal to an H on metal", "neighbours": "O at 1.92, 2.00, 2.02 and 2.04 Å; H at 1.60 Å; nearest metal Ga at 2.91 Å", "from_the_defect_Å": 1.6, "in_the_perfect_film": "O at 1.87, 1.94, 1.98, 2.00 and 2.05 Å; nearest metal Ga at 2.92 Å", "moved_from_there_Å": 0.21, "initial-state_shift_in_r²SCAN_eV": 0.11, "of_which_the_change_from_the_perfect_film_eV": 0.15, "shift_with_the_hole_eV": {"r²SCAN": -0.06, "LAK": -0.01, "HSE06": -0.11}}], "other_atoms_within_4_Å": {"columns": "the atom (and its neighbours), its distance from the defect in Å, its initial-state shift in r²SCAN, and the change in that from the perfect film, in eV", "rows": ["In 2 (5 O, was 6 O) 2.52 0.21 0.24", "Ga 16 (4 O, was 5 O) 2.58 -0.24 0.10", "O 113 (InGa2) 2.71 -0.69 0.13", "O 99 (Ga3) 2.78 -0.24 0.12", "O 83 (In2Ga2, was InGa2) 2.80 -0.19 0.12", "O 156 (InGaZn) 2.82 -0.39 0.14", "O 133 (Ga3) 2.89 -0.49 0.15", "O 78 (InGa3) 2.93 0.02 0.04", "O 93 (Ga2Zn) 3.02 0.51 0.18", "O 82 (InGa3) 3.03 0.60 0.10", "Ga 39 (4 O) 3.20 0.24 0.18", "O 88 (InGaZn) 3.25 -0.33 0.28", "O 117 (InGaZn) 3.33 -0.36 0.07", "O 118 (Ga3) 3.35 -0.32 0.10", "Ga 45 (4 O) 3.38 -0.39 0.13", "Ga 25 (5 O) 3.39 -0.45 0.03", "Ga 49 (5 O) 3.44 -0.25 0.10", "In 4 (5 O) 3.48 -0.30 0.06", "Ga 56 (5 O) 3.56 -0.38 0.07", "Ga 34 (4 O) 3.68 0.01 0.06", "O 87 (InGa2) 3.74 0.55 0.02", "O 168 (InGa2) 3.76 0.24 0.14", "Zn 64 (4 O) 3.88 0.34 0.17"]}, "initial-state_shifts_in_r²SCAN_of_the_cell's_101_O": {"mean_change_from_the_perfect_film_of_the_14_within_4_Å_eV": 0.14, "greatest_eV": {"here": 1.23, "at_the_same_sites_in_the_perfect_film": 1.21}, "number_over_+0.8_eV": {"here": 3, "at_the_same_sites_in_the_perfect_film": 3}}, "rough_addition_to_the_shifts_beside_the_defect_if_it_were_alone,_with_no_background_or_free_carriers,_as_a_point_charge_in_the_film's_calculated_static_permittivity_eV": 0.22, "mean_seconds_for_one_hole_on_16_vCPUs,_with_the_last_two_starting_from_r²SCAN's_orbitals": {"the start in PBEsol": 224, "r²SCAN": 350, "LAK": 394, "HSE06": 2854}, "run_times": ["r²SCAN ground state, with core levels and field gradients, in VASP, 2 runs (174 atoms): 490 to 790 s each on 16 vCPUs (AMD EPYC, Intel Xeon).", "single points with a core hole in r²SCAN, then LAK, then HSE06, in VASP, 2 runs (174 atoms): 3,592 to 4,054 s each on 16 vCPUs (AMD EPYC, Intel Xeon).", "LAK ground state, with core levels and field gradients, in VASP (174 atoms): 718 s on 16 vCPUs (AMD EPYC).", "HSE06 ground state, with core levels and field gradients, in VASP (174 atoms): 2,962 s on 16 vCPUs (Intel Xeon)."]}